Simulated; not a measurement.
{"formula": "SrGeO3", "space_group": "Pm-3m", "property": "relaxed structure and ground state", "method": {"name": "PBE0", "program": "dft", "in_general": "The crystal is relaxed with density functional theory in a plane-wave PAW code, using PBE0, a hybrid functional with a quarter of exact exchange, with spin. DFT starts from a learned potential's guess (PET-MAD or PET-OMat) where that lies near the starting structure, and from the starting structure too where the guess goes far. A few collinear magnetic orders are tried wherever a moment survives, and the relaxation keeps the starting symmetry unless such an order lowers it. All this is at 0 K, for perfectly ordered crystals, without zero-point energy, spin–orbit coupling, a Hubbard U or long-range dispersion forces. Here r²SCAN relaxes each crystal first and searches its magnetic orders. PBE0 then relaxes it again on a coarser k-mesh, and its energy is corrected to the usual mesh by the change that r²SCAN shows between the two. In HSE06, where we tested it, that leaves an error of about 2 meV per atom in an insulator, and up to 20 in a metal. Where both functionals give a crystal no moments and a gap of over 0.15 eV, and r²SCAN shows that the coarser mesh displaces its structure, that is corrected in the same way."}, "values": {"volume_Å3_per_atom": 10.94, "density_g_per_cm3": 6.32, "formation_energy_eV_per_atom": -2.281, "band_gap_eV": 2.8, "least_direct_gap_eV": 3.51, "magnetic_order": "none"}, "structure": {"cell": {"a": 3.796}, "sites": [["Sr", "1a", 0, 0, 0], ["Ge", "1b", 0.5, 0.5, 0.5], ["O", "3c", 0, 0.5, 0.5]], "relaxed_in": "PBE0", "starting_structure": "a measured one from the Crystallography Open Database", "before_relaxation": {"space_group": "Pm-3m", "cell": {"a": 3.797}, "sites": [["Sr", "1a", 0, 0, 0], ["Ge", "1b", 0.5, 0.5, 0.5], ["O", "3c", 0, 0.5, 0.5]]}}, "measured": ["Measured at 298 K: a = 3.797 Å (Nakatsuka et al., Journal of Mineralogical and Petrological Sciences 113, 280, 2018; COD 1551299). That crystal was made under high pressure. The relaxed volume is 0.1% smaller."], "notes_on_the_results": {"notes": ["Relaxed SrGeO₃: space group Pm-3m, 5 atoms in the primitive cell, 10.94 Å³ per atom, 6.32 g/cm³", "Neighbours: Sr has 12 O at 2.68 Å [SrO₁₂ cuboctahedron]. Ge has 6 O at 1.90 Å [GeO₆ octahedron]. O has 2 Ge at 1.90 Å (180° apart) and 4 Sr at 2.68 Å. The shortest Sr–Ge distance is 3.29 Å, Sr–Sr 3.80 Å and Ge–Ge 3.80 Å.", "Formation energy: −2.281 eV per atom, from fcc Sr (space group Fm-3m), Ge (space group Fd-3m) and O₂ molecules.", "Magnetism: no moments.", "r²SCAN had relaxed the crystal to 11.00 Å³ per atom.", "Band gap (PBE0): 2.80 eV, indirect, from R to Γ. The least direct gap is 3.51 eV, at Γ. On this structure r²SCAN's gap is 1.02 eV, and its least direct gap is 1.78 eV."]}, "run_times": {"this_calculation": ["The learned potential PET-MAD, first guess at the structure, which DFT may not use (5 atoms): 11 s on 4 vCPUs (Intel Xeon).", "r²SCAN single point, 4 runs (5 atoms): from 4 s (256 k-points, spin-polarised) to 9 s (686 k-points) on 4 vCPUs, summing to 21 s.", "r²SCAN relaxation (5 atoms, 500 k-points, 6 steps): 5 s on 4 vCPUs (Intel Xeon 6975P-C).", "PBE0 relaxation (5 atoms, 128 k-points, 4 steps): 8 s on 16 vCPUs (AMD EPYC).", "r²SCAN single point with band energies, 2 runs (5 atoms, 256 k-points): 4 s (bands at 16 k-points) and 5 s (bands at 72 k-points) on 4 vCPUs (AMD EPYC).", "PBE0 single point (5 atoms, 256 k-points): 3 s on 16 vCPUs (AMD EPYC).", "Together these used 6.0 vCPU-minutes."]}}